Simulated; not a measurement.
{"formula": "C2H4Ba2F2O6S2", "space_group": "P2_1/c", "property": "electronic permittivity and Born charges", "method": {"name": "HSE06 perturbation theory, with the ions held, on the structure from r²SCAN+rVV10", "program": "dft", "known_error": "In our tests of HSE06 on 19 crystals without moments, the electronic permittivity was typically 2% from the measured one, and at worst 35% too low, but no tested crystal was molecular or hydrogen-bonded."}, "notes": ["The indices and the reflectance, at normal incidence, hold well below the gap and above the vibrations, and the polarisability is by Clausius and Mossotti's relation. A single permittivity is a mean over directions, and the single index and the reflectance follow from the mean electronic permittivity. The principal indices are listed lowest first, and the birefringence is their spread.", "Tensors have x along a and y in the plane of a and b, and a Born tensor is that of the atom at its site's listed position, with a row for each direction of the field. An element's sites are numbered in the structure's order.", "The structure's stability wasn't tested in HSE06.", "The remaining notes are on the crystal's structure and ground state.", "The gap in r²SCAN+rVV10 is typically 20 to 30% too narrow, by our tests."], "values": {"electronic_permittivity": 2.5, "refractive_index": 1.58, "principal_refractive_indices": [1.57, 1.57, 1.605], "birefringence": 0.034, "reflectance_below_the_gap": 0.051, "electronic_polarisability_Å3_per_formula_unit": 18.4, "electronic_permittivity_tensor": [[2.56, 0, 0.04], [0, 2.47, 0], [0.04, 0, 2.49]], "born_charges_e": [{"site": "Ba", "mean": 2.74, "tensor": [[2.57, -0.03, -0.13], [-0.26, 2.8, -0.02], [0.01, 0.03, 2.85]]}, {"site": "H1", "mean": 0.09, "tensor": [[0.08, -0.03, 0.01], [-0.06, 0.17, 0.01], [-0.08, 0.04, 0.03]]}, {"site": "H2", "mean": 0.1, "tensor": [[0.1, -0.02, -0.04], [-0.12, 0.09, 0.02], [-0.08, 0.06, 0.11]]}, {"site": "C", "mean": -0.24, "tensor": [[-0.19, -0.07, -0.2], [0.01, -0.21, -0.04], [-0.03, -0.07, -0.32]]}, {"site": "O1", "mean": -1.56, "tensor": [[-2.28, 0.38, 0.34], [0.36, -1.17, -0.03], [0.34, -0.1, -1.23]]}, {"site": "O2", "mean": -1.43, "tensor": [[-1.09, 0.27, -0.09], [0.17, -2.24, 0.25], [-0.02, 0.34, -0.97]]}, {"site": "O3", "mean": -1.45, "tensor": [[-1.03, -0.11, -0.06], [-0.11, -1.27, 0.48], [0.07, 0.52, -2.04]]}, {"site": "S", "mean": 3.1, "tensor": [[3.1, 0.05, 0.06], [0.25, 3.24, 0.16], [-0.3, 0.1, 2.98]]}, {"site": "F", "mean": -1.36, "tensor": [[-1.25, 0.04, 0.11], [0.05, -1.4, 0.05], [0.08, 0.01, -1.42]]}]}, "structure": {"cell": {"a": 10.692, "b": 6.62, "c": 6.8, "beta": 106.33}, "sites": [["Ba", "4e", 0.1156, 0.0289, 0.2841], ["H", "4e", 0.4334, 0.5462, 0.6692], ["H", "4e", 0.4404, 0.196, 0.0586], ["C", "4e", 0.441, 0.0337, 0.0326], ["O", "4e", 0.1853, 0.0408, 0.9124], ["O", "4e", 0.2987, 0.7414, 0.3039], ["O", "4e", 0.2991, 0.0958, 0.6576], ["S", "4e", 0.2956, 0.524, 0.3375], ["F", "4e", 0.0176, 0.7264, 0.0052]], "relaxed_in": "r²SCAN+rVV10", "starting_structure": "a measured one from the Crystallography Open Database"}, "ground_state": {"method": "r²SCAN+rVV10", "program": "dft", "energy_above_hull_meV_per_atom": 105, "magnetic_order": "none"}, "run_times": {"this_property": ["HSE06 single point (36 atoms, 9 k-points): 31 s on 16 vCPUs (Intel Xeon).", "HSE06 DFPT permittivity and Born charges with their ground state (36 atoms, 9 k-points, further k-points of its own for the field's response): 1.9 min on 16 vCPUs (Intel Xeon).", "Together these used 38 vCPU-minutes."]}}